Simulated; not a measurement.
{"formula": "Ba6Pt2CuBr3", "space_group": "C2/m", "property": "Bader charges", "method": {"name": "r²SCAN+rVV10, with Bader's analysis of the density", "program": "our DFT code", "known_error": "In our tests on over 100 crystals, our DFT code's and VASP's mean charges of an element differed by 0.01 e in the median, and by about 0.3 e at most, in perchlorates, where our DFT code's match a calculation with all the electrons."}, "notes": ["A Bader charge is not an oxidation state: in a salt it's usually smaller, and in an alloy it also counts how the atoms share the space.", "Our own script averages the atoms' charges, and gives any maximum of the density on a bond between two like atoms of a non-metal or metalloid to those atoms.", "Electrons between the atoms, as in an electride, count as an atom's unless the density has a maximum there.", "The values leave out spin–orbit coupling."], "values": {"mean_charges_e": {"Ba": 1.23, "Pt": -1.74, "Cu": -1.26, "Br": -0.88}, "mean_basin_volumes_Å3": {"Ba": 30.4, "Pt": 41.2, "Cu": 37.8, "Br": 42.3}}, "structure": {"cell": {"a": 7.763, "b": 13.45, "c": 8.625, "beta": 107.48}, "sites": [["Ba", "4i", 0.2705, 0, 0.7838], ["Ba", "8j", 0.2436, 0.1714, 0.2168], ["Pt", "4g", 0, 0.3332, 0], ["Cu", "2a", 0, 0, 0], ["Br", "2d", 0, 0.5, 0.5], ["Br", "4h", 0, 0.1652, 0.5]], "relaxed_in": "r²SCAN+rVV10", "starting_structure": "a calculated one from the Alexandria database"}, "ground_state": {"method": "r²SCAN+rVV10", "program": "our DFT code", "energy_above_hull_meV_per_atom": 35, "magnetic_order": "none"}, "run_times": {"this_property": ["Our DFT code, r²SCAN+rVV10 single point with Bader charges (12 atoms, 245 k-points): 31 s on 16 vCPUs (Intel Xeon)."]}}